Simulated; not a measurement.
{"formula": "Mg2In2Se4S", "space_group": "P-3m1", "property": "relaxed structure and formation energy", "method": {"name": "r²SCAN+rVV10", "program": "dft", "known_error": "On layered crystals in our tests, it missed measured formation enthalpies by 0.08 eV per atom and volumes by 1.9% on average. Its competing phases and elements may have used any of our builds. Put on one zero, their energies agreed within 0.13 meV per atom in nine of ten, but about one magnetic run in fifty ended in another state."}, "notes": ["The hull is built from a list of measured and predicted phases of these elements, in the same method. Most of those were relaxed by a learned potential and then loosely by DFT, which in a few left the potential's cell as it was.", "A label such as Se1 counts that element's sites, in the structure's order.", "The formation energy is relative to hcp Mg, fcc In, trigonal Se and orthorhombic S₈.", "Our list of phases has no other structure of this formula, so none was compared.", "The gap in r²SCAN+rVV10 is typically 20 to 30% too narrow, by our tests."], "values": {"formation_energy_eV_per_atom": -1.053, "energy_above_hull_meV_per_atom": 38, "cohesive_energy_eV_per_atom": 3.59, "band_gap_eV": 1.24, "gap_is_direct": true, "least_direct_gap_eV": 1.24, "density_g_per_cm3": 4.65, "volume_Å3_per_atom": 24.83, "magnetic_order": "none", "dimensions_of_bonding": 2, "is_polar": false, "nearest_neighbours_Å": {"In–Se": 2.49, "Mg–Se": 2.66, "Mg–S": 2.73}, "neighbours": {"Mg": "3 Se at 2.66 Å and 3 S at 2.73 Å [MgSe₃S₃ octahedron, angles 85 to 97°]", "In": "4 Se (1 at 2.49 and 3 at 2.62 Å) [InSe₄ tetrahedron, angles 99 to 119°]", "Se1": "3 In at 2.62 Å", "Se2": "1 In at 2.49 Å and 3 Mg at 2.66 Å", "S": "6 Mg at 2.73 Å"}, "shortest_distances_of_other_pairs_Å": {"Mg–Mg": 3.73, "In–In": 3.98}, "lowest_mixture_of_other_formulas": [{"formula": "MgIn2Se4", "space_group": "P-1", "share_of_atoms": 0.778, "formation_energy_eV_per_atom": -0.918, "structure_is_from": "the Materials Project"}, {"formula": "MgS", "space_group": "Fm-3m", "share_of_atoms": 0.222, "formation_energy_eV_per_atom": -1.699, "structure_is_from": "the Materials Project"}], "energy_above_that_mixture_meV_per_atom": 38}, "structure": {"cell": {"a": 3.977, "c": 16.321}, "sites": [["Mg", "2d", "1/3", "2/3", 0.0901], ["In", "2d", "1/3", "2/3", 0.6745], ["Se", "2d", "1/3", "2/3", 0.403], ["Se", "2d", "1/3", "2/3", 0.8271], ["S", "1a", 0, 0, 0]], "relaxed_in": "r²SCAN+rVV10", "before_relaxation": {"source": "a calculated one, made by putting other elements into a structure from the Materials Project or the Crystallography Open Database and relaxing it with the learned potential PET-OMat", "space_group": "P-3m1", "cell": {"a": 4.038, "c": 17.376}, "sites": [["Mg", "2d", "1/3", "2/3", 0.0847], ["In", "2d", "1/3", "2/3", 0.6927], ["Se", "2d", "1/3", "2/3", 0.3808], ["Se", "2d", "1/3", "2/3", 0.8381], ["S", "1a", 0, 0, 0]]}}, "notes_on_the_results": {"notes": ["DFT reaches this structure both by itself and after a learned potential has taken the relaxation's first steps. No distortion of lower symmetry was looked for, except any that an order of spins or orbitals brings, so the crystal may be unstable against one.", "Through its 3 Se and 3 S, Mg shares edges with 9 Mg, and corners with 3 Mg (Mg–S–Mg 180°) and 3 In. Through its 4 Se, In shares corners with 3 Mg and 6 In (In–Se–In 99°).", "The strongest bonds, judged by their lengths, form layers, and the shortest contact between those is Se–Se at 3.91 Å.", "No moments survive from a start with parallel spins.", "The band gap is direct, at Γ."]}, "run_times": {"relaxation_and_ground_state": ["The learned potential PET-MAD, first guess at the structure, which DFT may not use (9 atoms): 20 s on 4 vCPUs (AMD EPYC).", "r²SCAN+rVV10 single point, 2 runs (9 atoms, spin-polarised): 14 s (72 k-points) and 15 s (36 k-points) on 4 vCPUs (AMD EPYC).", "r²SCAN+rVV10 relaxation, 3 runs (9 atoms): from 11 s (36 k-points, 2 steps) to 27 s (72 k-points, 7 steps) on 4 vCPUs (AMD EPYC), summing to 52 s.", "r²SCAN+rVV10 relaxation (9 atoms, 225 k-points, 2 steps): 7 s on 16 vCPUs (AMD EPYC).", "r²SCAN+rVV10 single point with band energies, 2 runs (9 atoms, 72 k-points): 11 s (bands at 3 k-points) and 15 s (bands at 55 k-points) on 4 vCPUs (AMD EPYC).", "Together these used 10 vCPU-minutes."]}}